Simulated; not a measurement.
{"formula": "SrCoNbO5", "space_group": "C2/c", "property": "magnetic ordering temperature, exchange couplings and magnons", "method": {"name": "r²SCAN+U (U = 2.3 eV on Co) fit to collinear orders' energies, with a classical Monte Carlo", "program": "The DFT code and UppASD 6.0.2", "known_error": "On oxides and fluorides with a U it was mostly too low, and came within a quarter of the measured ordering temperature for 7 of 9 in our first test but only 1 of 11 in a second, where it gave 0.1 to 2 times the measured one, and it was far too high for a ferromagnetic iodide."}, "notes": ["The couplings are from the energies of collinear orders, with the relaxed crystal held. 19 runs were made, in cells of up to 32 atoms. The k-meshes have 24 to 45 points.", "The magnons are from linear spin-wave theory without anisotropy.", "The Curie–Weiss temperature is much rougher than an ordering temperature, and can have the wrong sign where couplings compete.", "A coupling's neighbours are the number of such pairs that an atom of its first site has, on average.", "With the same couplings, quantum spins S would have mean-field and Curie–Weiss temperatures (S + 1)/S times as large as these classical ones.", "With a U the couplings and magnons may still be too strong. Classical spins order too low, which can hide that in the temperature.", "The remaining notes are on the crystal's structure and ground state.", "In our tests on oxides, the gap in r²SCAN with a U missed measured ones by 0.5 eV on average, and was about as often too wide as too narrow.", "r²SCAN+U can choose the wrong magnetic order, or give one to a crystal that really has none."], "values": {"neel_temperature_K": 48, "mean_field_temperature_K": 74, "curie_weiss_temperature_K": -82, "model_keeps_the_order": true, "magnon_bandwidth_meV": 9.6, "fastest_magnon_speed_km_per_s": 5.2, "slowest_magnon_speed_km_per_s": 2.2, "mean_spins_with_what_they_induce_μB": {"Co": 4.0}, "chief_couplings": [{"pair": "Co–Co", "distance_Å": 4.18, "neighbours": 2, "spins": "parallel", "J_meV": -0.05}, {"pair": "Co–Co", "distance_Å": 5.04, "neighbours": 2, "spins": "opposed", "J_meV": -0.45}, {"pair": "Co–Co", "distance_Å": 5.77, "neighbours": 4, "spins": "opposed", "J_meV": -1.82}, {"pair": "Co–Co", "distance_Å": 6.02, "neighbours": 2, "spins": "parallel", "J_meV": -0.14}, {"pair": "Co–Co", "distance_Å": 6.72, "neighbours": 2, "spins": "parallel", "J_meV": -0.06}, {"pair": "Co–Co", "distance_Å": 7.05, "neighbours": 2, "spins": "opposed", "J_meV": -5.86}, {"pair": "Co–Co", "distance_Å": 7.46, "neighbours": 2, "spins": "parallel", "J_meV": -0.11}, {"pair": "Co–Co", "distance_Å": 7.94, "neighbours": 2, "spins": "parallel", "J_meV": -0.2}, {"pair": "Co–Co", "distance_Å": 8.37, "neighbours": 4, "spins": "opposed", "J_meV": -0.07}]}, "structure": {"cell": {"a": 6.716, "b": 9.373, "c": 7.457, "beta": 112.06}, "sites": [["Sr", "4e", 0, 0.3293, 0.25], ["Co", "4e", 0, 0.6809, 0.25], ["Nb", "4a", 0, 0, 0], ["O", "4e", 0, 0.0634, 0.25], ["O", "8f", 0.0901, 0.1979, 0.5976], ["O", "8f", 0.1915, 0.4457, 0.9189]], "relaxed_in": "r²SCAN+U (U = 2.3 eV on Co)", "starting_structure": "a calculated one from the Alexandria database"}, "ground_state": {"method": "r²SCAN+U", "program": "dft", "energy_above_hull_meV_per_atom": 82, "magnetic_order": "antiferromagnetic"}, "notes_on_the_results": {"notes": ["They are fitted to E = −Σ J e·e over pairs of unit vectors, so a positive J favours parallel spins. There are 9 couplings, out to 8.4 Å, which take in those of longer bonds. The fit has no separate term for one bond within that reach, at 7.19 Å, so its coupling is either missing or taken in by others. The fit misses the energies by 0.02 meV per spin, where those energies span 20 meV per spin.", "All of one atom's couplings add up to: Co +19.0 meV. In such a sum each counts as positive where it favours this order. In the model, parallel spins lie 20 meV per spin above this order, with the structure held.", "In the model this order is stable against every small turn, so no spiral, canting or other order lies lower."]}, "run_times": {"this_property": ["r²SCAN+U single point, 17 runs (32 atoms, 24 k-points, spin-polarised): 14 to 27 s each on 16 vCPUs (AMD EPYC), summing to 5.3 min.", "r²SCAN+U single point, 2 runs (16 atoms, 45 k-points, spin-polarised): 20 to 28 s each on 4 vCPUs (AMD EPYC).", "UppASD, classical Heisenberg Monte Carlo temperature scan with the model's ground state and spin waves (4 spins and 44 couplings per cell, supercells of some thousands of spins): 15 s on 16 vCPUs (Intel Xeon).", "Together these used 93 vCPU-minutes."]}}